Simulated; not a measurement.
{"material": "amorphous Hf₀.₇Sr₀.₃O₁.₀₃N₀.₄₄ on GaN", "family": "amorphous insulators on GaN and silicon carbide", "design": {"channel": "GaN", "host": "Hf", "guest": "Sr", "share": 0.3, "nitrogen": 0.3}, "what": "one periodic stack of amorphous Hf₀.₇Sr₀.₃O₁.₀₃N₀.₄₄ and GaN(0001), with two interfaces", "formula": "Ga120Hf31Sr13H18N142O51", "method": "Quenched from the melt with the learned potential PET-MAD, and partly relaxed in r²SCAN with the channel's inner planes held. The barriers use this stack's line-up, HSE06 edges for the channel, and dielectric-dependent PBE0 edges for the vibrating glass. The channel is two mirrored halves, whose backs are capped with hydrogen and face each other across a gap.", "check_against_measurements": {"summary": "Barriers for holes were compared with 18 photoemission values from three groups, mostly of simple oxides on GaN. A change of insulator within one group's values was 0.63 eV off, against 1.03 eV for predicting no change, but among the metal oxides alone it was hardly better than predicting no change. Barriers for electrons failed the same check (1.6 eV off, no better than no change), and oxynitrides, the interface's own dipole and the other properties are unchecked.", "properties": {"barrier for holes": {"bar": "missed, with an error in a change of 0.63 eV, where 0.5 was allowed and predicting no change gives 1.03", "least_change_taken_as_resolved": "0.65 eV"}}, "failed": {"barrier for electrons": "an error in a change of 1.63 eV, against a bar of 0.50 and 1.60 for predicting no change"}}, "known_limit": "Against 12 measured cases on GaN and SiC, ten of this method's conduction edges were within about 0.8 eV, as often high as low. MgO's was about 3 eV too low, and that of an oxide of Al and Ti 1.5 eV too high. So a change in the barrier for electrons between insulators was no better than predicting none.", "caveats": ["By our own rule, a cell is partly crystallised if its cations' strongest Bragg peak is over half a perfect crystal's. Glassy ones have 0.15 to 0.4 of it, and some lie between.", "The hybrid's gaps of these glasses can miss those of real films by about 2 eV either way. Silica's is 9.9 eV against a measured 8.9 (Afanas'ev and Stesmans, 2000), and MgO's barriers on GaN are 2.3 eV for holes and 0.1 for electrons, against a measured 1.2 and 2.8 (Supardan and colleagues, 2019)."], "against_photoemission": "This very pair wasn't compared. In the check's HfO₂ on GaN, the barrier for holes is 0.31 eV above the median of 2 series of measurements (whose values span 1.3 eV). Nitrogen moves the valence edge, and this design may miss by another amount.", "quench_ps": 13.8, "partly_crystallised": false, "strongest_bragg_peak_of_the_cations": 0.307, "barriers_ev": {"electrons": 1.224, "holes": -0.101}, "r2scan_gap_at_one_k_point_ev": 1.393, "largest_force_left_ev_angstrom": 0.453, "structure_from_learned_potential": {"lattice_angstrom": [[9.567, 5.524, 0.0], [-9.567, 5.524, 0.0], [0.0, 0.0, 48.349]], "sites_fractional": [["Ga", 0.0051, 0.5009, 0.5819], ["Ga", 0.167, 0.8334, 0.58], ["Ga", 0.009, 0.005, 0.5813], ["Ga", 0.1683, 0.3354, 0.58], ["Ga", 0.3406, 0.677, 0.5804], ["Ga", 0.3336, 0.1687, 0.5829], ["Ga", 0.5012, 0.5036, 0.5721], ["Ga", 0.6741, 0.8389, 0.5829], ["Ga", 0.5023, 0.0014, 0.5799], ["Ga", 0.672, 0.3355, 0.5722], ["Ga", 0.8383, 0.6712, 0.5796], ["Ga", 0.837, 0.1622, 0.5823], ["N", 0.1692, 0.6663, 0.5672], ["N", 0.3348, 0.0042, 0.5679], ["N", 0.1742, 0.1728, 0.5666], ["N", 0.335, 0.5055, 0.5669], ["N", 0.5086, 0.838, 0.5666], ["N", 0.5022, 0.3345, 0.5675], ["N", 0.67, 0.6697, 0.5672], ["N", 0.8387, 0.0001, 0.567], ["N", 0.672, 0.1684, 0.5672], ["N", 0.8391, 0.5032, 0.5668], ["N", 0.0023, 0.836, 0.5665], ["N", 1.0, 0.3334, 0.5681], ["Ga", 0.1669, 0.6667, 0.5268], ["Ga", 0.3331, 0.0004, 0.5271], ["Ga", 0.167, 0.1668, 0.5267], ["Ga", 0.3308, 0.5007, 0.5256], ["Ga", 0.5016, 0.8336, 0.5267], ["Ga", 0.4978, 0.3309, 0.525], ["Ga", 0.6696, 0.6704, 0.5259], ["Ga", 0.8342, 0.9999, 0.5271], ["Ga", 0.6677, 0.1639, 0.5259], ["Ga", 0.8369, 0.5027, 0.5257], ["Ga", 0.0012, 0.8352, 0.5265], ["Ga", 0.9992, 0.3329, 0.5272], ["N", 0.0, 0.5, 0.5134], ["N", 0.1667, 0.8333, 0.5134], ["N", 0.0, 0.0, 0.5134], ["N", 0.1667, 0.3333, 0.5134], ["N", 0.3333, 0.6667, 0.5134], ["N", 0.3333, 0.1667, 0.5134], ["N", 0.5, 0.5, 0.5134], ["N", 0.6667, 0.8333, 0.5134], ["N", 0.5, 0.0, 0.5134], ["N", 0.6667, 0.3333, 0.5134], ["N", 0.8333, 0.6667, 0.5134], ["N", 0.8333, 0.1667, 0.5134], ["Ga", 0.0, 0.5, 0.4729], ["Ga", 0.1667, 0.8333, 0.4729], ["Ga", 0.0, 0.0, 0.4729], ["Ga", 0.1667, 0.3333, 0.4729], ["Ga", 0.3333, 0.6667, 0.4729], ["Ga", 0.3333, 0.1667, 0.4729], ["Ga", 0.5, 0.5, 0.4729], ["Ga", 0.6667, 0.8333, 0.4729], ["Ga", 0.5, 0.0, 0.4729], ["Ga", 0.6667, 0.3333, 0.4729], ["Ga", 0.8333, 0.6667, 0.4729], ["Ga", 0.8333, 0.1667, 0.4729], ["N", 0.1667, 0.6667, 0.4596], ["N", 0.3333, 1.0, 0.4596], ["N", 0.1667, 0.1667, 0.4596], ["N", 0.3333, 0.5, 0.4596], ["N", 0.5, 0.8333, 0.4596], ["N", 0.5, 0.3333, 0.4596], ["N", 0.6667, 0.6667, 0.4596], ["N", 0.8333, 1.0, 0.4596], ["N", 0.6667, 0.1667, 0.4596], ["N", 0.8333, 0.5, 0.4596], ["N", 0.0, 0.8333, 0.4596], ["N", 1.0, 0.3333, 0.4596], ["Ga", 0.1667, 0.6667, 0.4192], ["Ga", 0.3333, 1.0, 0.4192], ["Ga", 0.1667, 0.1667, 0.4192], ["Ga", 0.3333, 0.5, 0.4192], ["Ga", 0.5, 0.8333, 0.4192], ["Ga", 0.5, 0.3333, 0.4192], ["Ga", 0.6667, 0.6667, 0.4192], ["Ga", 0.8333, 1.0, 0.4192], ["Ga", 0.6667, 0.1667, 0.4192], ["Ga", 0.8333, 0.5, 0.4192], ["Ga", 0.0, 0.8333, 0.4192], ["Ga", 1.0, 0.3333, 0.4192], ["N", 0.0, 0.5, 0.4059], ["N", 0.1667, 0.8333, 0.4059], ["N", 0.0, 0.0, 0.4059], ["N", 0.1667, 0.3333, 0.4059], ["N", 0.3333, 0.6667, 0.4059], ["N", 0.3333, 0.1667, 0.4059], ["N", 0.5, 0.5, 0.4059], ["N", 0.6667, 0.8333, 0.4059], ["N", 0.5, 0.0, 0.4059], ["N", 0.6667, 0.3333, 0.4059], ["N", 0.8333, 0.6667, 0.4059], ["N", 0.8333, 0.1667, 0.4059], ["Ga", 0.0, 0.5, 0.3654], ["Ga", 0.1667, 0.8333, 0.3654], ["Ga", 0.0, 0.0, 0.3654], ["Ga", 0.1667, 0.3333, 0.3654], ["Ga", 0.3333, 0.6667, 0.3654], ["Ga", 0.3333, 0.1667, 0.3654], ["Ga", 0.5, 0.5, 0.3654], ["Ga", 0.6667, 0.8333, 0.3654], ["Ga", 0.5, 0.0, 0.3654], ["Ga", 0.6667, 0.3333, 0.3654], ["Ga", 0.8333, 0.6667, 0.3654], ["Ga", 0.8333, 0.1667, 0.3654], ["N", 0.1667, 0.6667, 0.3522], ["N", 0.3333, 1.0, 0.3522], ["N", 0.1667, 0.1667, 0.3522], ["N", 0.3333, 0.5, 0.3522], ["N", 0.5, 0.8333, 0.3522], ["N", 0.5, 0.3333, 0.3522], ["N", 0.6667, 0.6667, 0.3522], ["N", 0.8333, 1.0, 0.3522], ["N", 0.6667, 0.1667, 0.3522], ["N", 0.8333, 0.5, 0.3522], ["N", 0.0, 0.8333, 0.3522], ["N", 1.0, 0.3333, 0.3522], ["H", 0.3333, 1.0, 0.3311], ["H", 0.1667, 0.1667, 0.3311], ["H", 0.3333, 0.5, 0.3311], ["H", 0.5, 0.8333, 0.3311], ["H", 0.6667, 0.6667, 0.3311], ["H", 0.6667, 0.1667, 0.3311], ["H", 0.8333, 0.5, 0.3311], ["H", 0.0, 0.8333, 0.3311], ["H", 1.0, 0.3333, 0.3311], ["Ga", 0.9942, 0.5002, 0.9991], ["Ga", 0.1629, 0.8358, 0.0016], ["Ga", 0.9973, 0.0021, 0.0018], ["Ga", 0.1683, 0.3388, 0.0008], ["Ga", 0.3328, 0.6678, 0.9993], ["Ga", 0.3307, 0.172, 0.0008], ["Ga", 0.5007, 0.5016, 0.0008], ["Ga", 0.6643, 0.836, 0.999], ["Ga", 0.4945, 0.0002, 0.9997], ["Ga", 0.6612, 0.331, 0.9992], ["Ga", 0.83, 0.6674, 0.0007], ["Ga", 0.8315, 0.1663, 0.9993], ["N", 0.1628, 0.6671, 0.0125], ["N", 0.3298, 0.0017, 0.0134], ["N", 0.1633, 0.1695, 0.0139], ["N", 0.3341, 0.5037, 0.0142], ["N", 0.4971, 0.8355, 0.0127], ["N", 0.499, 0.3343, 0.0137], ["N", 0.6665, 0.6711, 0.0132], ["N", 0.83, 0.0014, 0.0134], ["N", 0.6638, 0.1647, 0.0128], ["N", 0.8291, 0.4996, 0.0131], ["N", 0.9968, 0.8337, 0.0138], ["N", 0.9969, 0.3352, 0.0122], ["Ga", 0.1663, 0.6662, 0.0533], ["Ga", 0.3335, 0.0004, 0.0538], ["Ga", 0.1666, 0.1674, 0.054], ["Ga", 0.3337, 0.5007, 0.0539], ["Ga", 0.4997, 0.8336, 0.0532], ["Ga", 0.5004, 0.3336, 0.0538], ["Ga", 0.6667, 0.6676, 0.0536], ["Ga", 0.8323, 0.0002, 0.0537], ["Ga", 0.6664, 0.1664, 0.0533], ["Ga", 0.8329, 0.4997, 0.0535], ["Ga", 0.9995, 0.8331, 0.0542], ["Ga", 0.9994, 0.3336, 0.0532], ["N", 0.0, 0.5, 0.067], ["N", 0.1667, 0.8333, 0.067], ["N", 0.0, 0.0, 0.067], ["N", 0.1667, 0.3333, 0.067], ["N", 0.3333, 0.6667, 0.067], ["N", 0.3333, 0.1667, 0.067], ["N", 0.5, 0.5, 0.067], ["N", 0.6667, 0.8333, 0.067], ["N", 0.5, 0.0, 0.067], ["N", 0.6667, 0.3333, 0.067], ["N", 0.8333, 0.6667, 0.067], ["N", 0.8333, 0.1667, 0.067], ["Ga", 0.0, 0.5, 0.1074], ["Ga", 0.1667, 0.8333, 0.1074], ["Ga", 0.0, 0.0, 0.1074], ["Ga", 0.1667, 0.3333, 0.1074], ["Ga", 0.3333, 0.6667, 0.1074], ["Ga", 0.3333, 0.1667, 0.1074], ["Ga", 0.5, 0.5, 0.1074], ["Ga", 0.6667, 0.8333, 0.1074], ["Ga", 0.5, 0.0, 0.1074], ["Ga", 0.6667, 0.3333, 0.1074], ["Ga", 0.8333, 0.6667, 0.1074], ["Ga", 0.8333, 0.1667, 0.1074], ["N", 0.1667, 0.6667, 0.1207], ["N", 0.3333, 1.0, 0.1207], ["N", 0.1667, 0.1667, 0.1207], ["N", 0.3333, 0.5, 0.1207], ["N", 0.5, 0.8333, 0.1207], ["N", 0.5, 0.3333, 0.1207], ["N", 0.6667, 0.6667, 0.1207], ["N", 0.8333, 1.0, 0.1207], ["N", 0.6667, 0.1667, 0.1207], ["N", 0.8333, 0.5, 0.1207], ["N", 0.0, 0.8333, 0.1207], ["N", 1.0, 0.3333, 0.1207], ["Ga", 0.1667, 0.6667, 0.1612], ["Ga", 0.3333, 1.0, 0.1612], ["Ga", 0.1667, 0.1667, 0.1612], ["Ga", 0.3333, 0.5, 0.1612], ["Ga", 0.5, 0.8333, 0.1612], ["Ga", 0.5, 0.3333, 0.1612], ["Ga", 0.6667, 0.6667, 0.1612], ["Ga", 0.8333, 1.0, 0.1612], ["Ga", 0.6667, 0.1667, 0.1612], ["Ga", 0.8333, 0.5, 0.1612], ["Ga", 0.0, 0.8333, 0.1612], ["Ga", 1.0, 0.3333, 0.1612], ["N", 0.0, 0.5, 0.1744], ["N", 0.1667, 0.8333, 0.1744], ["N", 0.0, 0.0, 0.1744], ["N", 0.1667, 0.3333, 0.1744], ["N", 0.3333, 0.6667, 0.1744], ["N", 0.3333, 0.1667, 0.1744], ["N", 0.5, 0.5, 0.1744], ["N", 0.6667, 0.8333, 0.1744], ["N", 0.5, 0.0, 0.1744], ["N", 0.6667, 0.3333, 0.1744], ["N", 0.8333, 0.6667, 0.1744], ["N", 0.8333, 0.1667, 0.1744], ["Ga", 0.0, 0.5, 0.2149], ["Ga", 0.1667, 0.8333, 0.2149], ["Ga", 0.0, 0.0, 0.2149], ["Ga", 0.1667, 0.3333, 0.2149], ["Ga", 0.3333, 0.6667, 0.2149], ["Ga", 0.3333, 0.1667, 0.2149], ["Ga", 0.5, 0.5, 0.2149], ["Ga", 0.6667, 0.8333, 0.2149], ["Ga", 0.5, 0.0, 0.2149], ["Ga", 0.6667, 0.3333, 0.2149], ["Ga", 0.8333, 0.6667, 0.2149], ["Ga", 0.8333, 0.1667, 0.2149], ["N", 0.1667, 0.6667, 0.2281], ["N", 0.3333, 1.0, 0.2281], ["N", 0.1667, 0.1667, 0.2281], ["N", 0.3333, 0.5, 0.2281], ["N", 0.5, 0.8333, 0.2281], ["N", 0.5, 0.3333, 0.2281], ["N", 0.6667, 0.6667, 0.2281], ["N", 0.8333, 1.0, 0.2281], ["N", 0.6667, 0.1667, 0.2281], ["N", 0.8333, 0.5, 0.2281], ["N", 0.0, 0.8333, 0.2281], ["N", 1.0, 0.3333, 0.2281], ["H", 0.3333, 1.0, 0.2492], ["H", 0.1667, 0.1667, 0.2492], ["H", 0.3333, 0.5, 0.2492], ["H", 0.5, 0.8333, 0.2492], ["H", 0.6667, 0.6667, 0.2492], ["H", 0.6667, 0.1667, 0.2492], ["H", 0.8333, 0.5, 0.2492], ["H", 0.0, 0.8333, 0.2492], ["H", 1.0, 0.3333, 0.2492], ["O", 0.2934, 0.7805, 0.7775], ["Hf", 0.973, 0.8474, 0.9379], ["Sr", 0.0372, 0.1804, 0.9339], ["O", 0.2076, 0.0697, 0.686], ["Hf", 0.3136, 0.0258, 0.9394], ["O", 0.153, 0.561, 0.9071], ["O", 0.5, 0.5053, 0.9632], ["Hf", 0.477, 0.5087, 0.8832], ["O", 0.3649, 0.705, 0.618], ["O", 0.8347, 0.653, 0.6172], ["O", 0.014, 0.5148, 0.7898], ["O", 0.4651, 0.4921, 0.7227], ["Hf", 0.5074, 0.5995, 0.8202], ["N", 0.3192, 0.6586, 0.9604], ["Sr", 0.215, 0.1529, 0.8755], ["N", 0.0538, 0.4453, 0.6815], ["O", 0.6933, 0.7909, 0.7611], ["Hf", 0.5375, 0.2786, 0.8266], ["Sr", 0.815, 0.2143, 0.8706], ["O", 0.9884, 0.1568, 0.6668], ["O", 0.7716, 0.3131, 0.9114], ["N", 0.8346, 0.8462, 0.9089], ["Hf", 0.9203, 0.3581, 0.7549], ["Hf", 0.4906, 0.7845, 0.7701], ["O", 0.5442, 0.7971, 0.8125], ["N", 0.833, 0.4699, 0.7375], ["Sr", 0.3178, 0.9865, 0.6486], ["Hf", 0.0585, 0.2867, 0.7], ["O", 0.4912, 0.9482, 0.6708], ["O", 0.1468, 0.8115, 0.6175], ["N", 0.6737, 0.3256, 0.9606], ["Hf", 0.4511, 0.9655, 0.8836], ["Sr", 0.6772, 0.0775, 0.8053], ["O", 0.9883, 0.5235, 0.9596], ["O", 0.1584, 0.8428, 0.9609], ["O", 0.9642, 0.7385, 0.7814], ["Hf", 0.1156, 0.6972, 0.8798], ["O", 0.7367, 0.6637, 0.7146], ["O", 0.6153, 0.9899, 0.7607], ["N", 0.8243, 0.5089, 0.6753], ["O", 0.9972, 0.5036, 0.6205], ["Hf", 0.6177, 0.3266, 0.8875], ["N", 0.3527, 0.5222, 0.851], ["N", 0.6281, 0.9977, 0.9043], ["O", 0.4545, 0.3225, 0.8657], ["N", 0.4183, 0.711, 0.7315], ["O", 0.5104, 0.6947, 0.6699], ["Hf", 0.3365, 0.2783, 0.7055], ["Hf", 0.802, 0.4943, 0.9394], ["O", 0.901, 0.1693, 0.7778], ["Hf", 0.0384, 0.8893, 0.6957], ["O", 0.6452, 0.2681, 0.795], ["N", 0.5179, 0.2681, 0.7123], ["Hf", 0.1778, 0.4393, 0.8774], ["Hf", 0.5724, 0.7157, 0.7091], ["Sr", 0.8602, 0.5554, 0.8192], ["O", 0.9761, 0.679, 0.9133], ["O", 0.6487, 0.657, 0.8581], ["Sr", 0.2567, 0.5407, 0.653], ["Hf", 0.1914, 0.2129, 0.641], ["O", 0.3156, 0.1629, 0.9632], ["Hf", 0.9923, 0.6634, 0.6395], ["Hf", 0.5243, 0.8552, 0.6392], ["N", 0.0973, 0.7577, 0.6758], ["Hf", 0.6547, 0.8419, 0.9223], ["N", 0.8737, 0.2128, 0.7228], ["Hf", 0.1717, 0.674, 0.9418], ["Hf", 0.0979, 0.6767, 0.7631], ["O", 0.5323, 0.0982, 0.8515], ["Hf", 0.8738, 0.9921, 0.6407], ["Sr", 0.673, 0.6304, 0.6503], ["O", 0.1837, 0.3551, 0.9629], ["O", 0.2768, 0.8416, 0.9119], ["Sr", 0.8448, 0.3025, 0.6525], ["N", 0.6865, 0.8372, 0.6221], ["N", 0.3882, 0.5531, 0.783], ["O", 0.9743, 0.7297, 0.859], ["O", 0.6607, 0.8505, 0.9614], ["N", 0.9619, 0.9594, 0.7364], ["N", 0.6715, 0.5117, 0.9055], ["Hf", 0.6966, 0.4588, 0.7088], ["O", 0.8318, 0.1387, 0.6198], ["O", 0.4529, 0.1255, 0.9064], ["Sr", 0.5511, 0.0478, 0.7145], ["O", 0.0411, 0.2382, 0.8741], ["O", 0.5072, 0.0019, 0.6172], ["O", 0.0387, 0.7546, 0.7288], ["O", 0.9838, 0.9871, 0.964], ["O", 0.1446, 0.0071, 0.9169], ["O", 0.346, 0.1981, 0.6211], ["Sr", 0.2461, 0.6466, 0.8202], ["Hf", 0.0061, 0.5748, 0.7012], ["N", 0.2717, 0.3461, 0.6743], ["N", 0.1993, 0.287, 0.7336], ["O", 0.6014, 0.4868, 0.8115], ["O", 0.2935, 0.8152, 0.8591], ["O", 0.8394, 0.6694, 0.9615], ["N", 0.7237, 0.3729, 0.8536], ["O", 0.0729, 0.5295, 0.8565], ["O", 0.3561, 0.2121, 0.8051], ["O", 0.8264, 0.16, 0.96], ["O", 0.191, 0.3568, 0.6176], ["Hf", 0.8075, 0.6882, 0.883], ["O", 0.4969, 0.6579, 0.9115], ["Hf", 0.8119, 0.0242, 0.7424], ["Hf", 0.3008, 0.5048, 0.7441], ["Hf", 0.8564, 0.7633, 0.75], ["N", 0.0389, 0.0319, 0.6195], ["O", 0.6931, 0.9222, 0.7097], ["Sr", 0.1246, 0.1457, 0.7765], ["Sr", 0.515, 0.3648, 0.7669], ["Hf", 0.3525, 0.5054, 0.9429], ["N", 0.107, 0.513, 0.7388], ["Hf", 0.6682, 0.1556, 0.9412], ["N", 0.2919, 0.3884, 0.9051], ["O", 0.4815, 0.019, 0.9603], ["O", 0.888, 0.8527, 0.6686]]}, "structure_after_r2scan": {"lattice_angstrom": [[9.567, 5.524, 0.0], [-9.567, 5.524, 0.0], [0.0, 0.0, 48.349]], "sites_fractional": [["Ga", 0.0052, 0.4985, 0.5823], ["Ga", 0.1652, 0.8298, 0.581], ["Ga", 0.0076, 0.0015, 0.5811], ["Ga", 0.168, 0.3327, 0.5802], ["Ga", 0.3394, 0.6737, 0.581], ["Ga", 0.3316, 0.1639, 0.5829], ["Ga", 0.501, 0.5019, 0.5731], ["Ga", 0.6733, 0.836, 0.5834], ["Ga", 0.5008, 0.9973, 0.5807], ["Ga", 0.6721, 0.3338, 0.5732], ["Ga", 0.8372, 0.6676, 0.5805], ["Ga", 0.8369, 0.1589, 0.5825], ["N", 0.1689, 0.6642, 0.5674], ["N", 0.3335, 0.0, 0.568], ["N", 0.1736, 0.1704, 0.5665], ["N", 0.3347, 0.5029, 0.5669], ["N", 0.5072, 0.8347, 0.5667], ["N", 0.5015, 0.3322, 0.5677], ["N", 0.6701, 0.6671, 0.5672], ["N", 0.8375, 0.997, 0.5668], ["N", 0.6706, 0.1657, 0.5676], ["N", 0.8391, 0.5006, 0.5668], ["N", 0.0011, 0.8318, 0.5667], ["N", 0.9999, 0.3311, 0.568], ["Ga", 0.1668, 0.6665, 0.5272], ["Ga", 0.3327, 0.9995, 0.5275], ["Ga", 0.1669, 0.1665, 0.5269], ["Ga", 0.3309, 0.5006, 0.5261], ["Ga", 0.5015, 0.8333, 0.5271], ["Ga", 0.4979, 0.3309, 0.5255], ["Ga", 0.6696, 0.6702, 0.5264], ["Ga", 0.834, 0.9994, 0.5273], ["Ga", 0.6675, 0.1637, 0.5265], ["Ga", 0.8368, 0.5025, 0.5261], ["Ga", 0.0009, 0.8343, 0.5269], ["Ga", 0.9992, 0.3327, 0.5275], ["N", 0.0, 0.5, 0.5134], ["N", 0.1667, 0.8333, 0.5134], ["N", 0.0, 0.0, 0.5134], ["N", 0.1667, 0.3333, 0.5134], ["N", 0.3333, 0.6667, 0.5134], ["N", 0.3333, 0.1667, 0.5134], ["N", 0.5, 0.5, 0.5134], ["N", 0.6667, 0.8333, 0.5134], ["N", 0.5, 0.0, 0.5134], ["N", 0.6667, 0.3333, 0.5134], ["N", 0.8333, 0.6667, 0.5134], ["N", 0.8333, 0.1667, 0.5134], ["Ga", 0.0, 0.5, 0.4729], ["Ga", 0.1667, 0.8333, 0.4729], ["Ga", 0.0, 0.0, 0.4729], ["Ga", 0.1667, 0.3333, 0.4729], ["Ga", 0.3333, 0.6667, 0.4729], ["Ga", 0.3333, 0.1667, 0.4729], ["Ga", 0.5, 0.5, 0.4729], ["Ga", 0.6667, 0.8333, 0.4729], ["Ga", 0.5, 0.0, 0.4729], ["Ga", 0.6667, 0.3333, 0.4729], ["Ga", 0.8333, 0.6667, 0.4729], ["Ga", 0.8333, 0.1667, 0.4729], ["N", 0.1667, 0.6667, 0.4596], ["N", 0.3333, 1.0, 0.4596], ["N", 0.1667, 0.1667, 0.4596], ["N", 0.3333, 0.5, 0.4596], ["N", 0.5, 0.8333, 0.4596], ["N", 0.5, 0.3333, 0.4596], ["N", 0.6667, 0.6667, 0.4596], ["N", 0.8333, 1.0, 0.4596], ["N", 0.6667, 0.1667, 0.4596], ["N", 0.8333, 0.5, 0.4596], ["N", 0.0, 0.8333, 0.4596], ["N", 1.0, 0.3333, 0.4596], ["Ga", 0.1667, 0.6667, 0.4192], ["Ga", 0.3333, 1.0, 0.4192], ["Ga", 0.1667, 0.1667, 0.4192], ["Ga", 0.3333, 0.5, 0.4192], ["Ga", 0.5, 0.8333, 0.4192], ["Ga", 0.5, 0.3333, 0.4192], ["Ga", 0.6667, 0.6667, 0.4192], ["Ga", 0.8333, 1.0, 0.4192], ["Ga", 0.6667, 0.1667, 0.4192], ["Ga", 0.8333, 0.5, 0.4192], ["Ga", 0.0, 0.8333, 0.4192], ["Ga", 1.0, 0.3333, 0.4192], ["N", 0.0, 0.5, 0.4059], ["N", 0.1667, 0.8333, 0.4059], ["N", 0.0, 0.0, 0.4059], ["N", 0.1667, 0.3333, 0.4059], ["N", 0.3333, 0.6667, 0.4059], ["N", 0.3333, 0.1667, 0.4059], ["N", 0.5, 0.5, 0.4059], ["N", 0.6667, 0.8333, 0.4059], ["N", 0.5, 0.0, 0.4059], ["N", 0.6667, 0.3333, 0.4059], ["N", 0.8333, 0.6667, 0.4059], ["N", 0.8333, 0.1667, 0.4059], ["Ga", 0.0, 0.5, 0.3654], ["Ga", 0.1667, 0.8333, 0.3654], ["Ga", 0.0, 0.0, 0.3654], ["Ga", 0.1667, 0.3333, 0.3654], ["Ga", 0.3333, 0.6667, 0.3654], ["Ga", 0.3333, 0.1667, 0.3654], ["Ga", 0.5, 0.5, 0.3654], ["Ga", 0.6667, 0.8333, 0.3654], ["Ga", 0.5, 0.0, 0.3654], ["Ga", 0.6667, 0.3333, 0.3654], ["Ga", 0.8333, 0.6667, 0.3654], ["Ga", 0.8333, 0.1667, 0.3654], ["N", 0.1667, 0.6667, 0.3522], ["N", 0.3333, 1.0, 0.3522], ["N", 0.1667, 0.1667, 0.3522], ["N", 0.3333, 0.5, 0.3522], ["N", 0.5, 0.8333, 0.3522], ["N", 0.5, 0.3333, 0.3522], ["N", 0.6667, 0.6667, 0.3522], ["N", 0.8333, 1.0, 0.3522], ["N", 0.6667, 0.1667, 0.3522], ["N", 0.8333, 0.5, 0.3522], ["N", 0.0, 0.8333, 0.3522], ["N", 1.0, 0.3333, 0.3522], ["H", 0.3333, 1.0, 0.3311], ["H", 0.1667, 0.1667, 0.3311], ["H", 0.3333, 0.5, 0.3311], ["H", 0.5, 0.8333, 0.3311], ["H", 0.6667, 0.6667, 0.3311], ["H", 0.6667, 0.1667, 0.3311], ["H", 0.8333, 0.5, 0.3311], ["H", 0.0, 0.8333, 0.3311], ["H", 1.0, 0.3333, 0.3311], ["Ga", 0.9933, 0.4992, 0.9991], ["Ga", 0.1628, 0.8346, 0.0015], ["Ga", 0.9962, 0.9997, 0.0014], ["Ga", 0.1678, 0.3382, 0.0007], ["Ga", 0.333, 0.6675, 0.9995], ["Ga", 0.3296, 0.1706, 0.0008], ["Ga", 0.5007, 0.5008, 0.001], ["Ga", 0.6642, 0.8355, 0.9987], ["Ga", 0.4948, 0.9992, 0.0001], ["Ga", 0.6613, 0.3297, 0.9987], ["Ga", 0.8292, 0.6655, 0.9998], ["Ga", 0.8311, 0.1648, 0.9986], ["N", 0.1622, 0.6661, 0.0127], ["N", 0.3296, 0.0009, 0.0135], ["N", 0.1621, 0.1681, 0.0138], ["N", 0.3341, 0.5027, 0.0143], ["N", 0.498, 0.8349, 0.013], ["N", 0.4986, 0.3328, 0.0136], ["N", 0.6671, 0.6709, 0.013], ["N", 0.8302, 0.0007, 0.0132], ["N", 0.6645, 0.1642, 0.0128], ["N", 0.8284, 0.4988, 0.013], ["N", 0.996, 0.8316, 0.0136], ["N", 0.9963, 0.3341, 0.0121], ["Ga", 0.1661, 0.666, 0.0533], ["Ga", 0.3334, 0.0003, 0.0538], ["Ga", 0.1662, 0.1671, 0.0538], ["Ga", 0.3336, 0.5005, 0.0539], ["Ga", 0.5, 0.8336, 0.0533], ["Ga", 0.5004, 0.3334, 0.0537], ["Ga", 0.667, 0.6678, 0.0534], ["Ga", 0.8323, 0.0002, 0.0534], ["Ga", 0.6667, 0.1664, 0.0532], ["Ga", 0.8326, 0.4997, 0.0533], ["Ga", 0.9991, 0.8327, 0.0539], ["Ga", 0.9991, 0.3332, 0.053], ["N", 0.0, 0.5, 0.067], ["N", 0.1667, 0.8333, 0.067], ["N", 0.0, 0.0, 0.067], ["N", 0.1667, 0.3333, 0.067], ["N", 0.3333, 0.6667, 0.067], ["N", 0.3333, 0.1667, 0.067], ["N", 0.5, 0.5, 0.067], ["N", 0.6667, 0.8333, 0.067], ["N", 0.5, 0.0, 0.067], ["N", 0.6667, 0.3333, 0.067], ["N", 0.8333, 0.6667, 0.067], ["N", 0.8333, 0.1667, 0.067], ["Ga", 0.0, 0.5, 0.1074], ["Ga", 0.1667, 0.8333, 0.1074], ["Ga", 0.0, 0.0, 0.1074], ["Ga", 0.1667, 0.3333, 0.1074], ["Ga", 0.3333, 0.6667, 0.1074], ["Ga", 0.3333, 0.1667, 0.1074], ["Ga", 0.5, 0.5, 0.1074], ["Ga", 0.6667, 0.8333, 0.1074], ["Ga", 0.5, 0.0, 0.1074], ["Ga", 0.6667, 0.3333, 0.1074], ["Ga", 0.8333, 0.6667, 0.1074], ["Ga", 0.8333, 0.1667, 0.1074], ["N", 0.1667, 0.6667, 0.1207], ["N", 0.3333, 1.0, 0.1207], ["N", 0.1667, 0.1667, 0.1207], ["N", 0.3333, 0.5, 0.1207], ["N", 0.5, 0.8333, 0.1207], ["N", 0.5, 0.3333, 0.1207], ["N", 0.6667, 0.6667, 0.1207], ["N", 0.8333, 1.0, 0.1207], ["N", 0.6667, 0.1667, 0.1207], ["N", 0.8333, 0.5, 0.1207], ["N", 0.0, 0.8333, 0.1207], ["N", 1.0, 0.3333, 0.1207], ["Ga", 0.1667, 0.6667, 0.1612], ["Ga", 0.3333, 1.0, 0.1612], ["Ga", 0.1667, 0.1667, 0.1612], ["Ga", 0.3333, 0.5, 0.1612], ["Ga", 0.5, 0.8333, 0.1612], ["Ga", 0.5, 0.3333, 0.1612], ["Ga", 0.6667, 0.6667, 0.1612], ["Ga", 0.8333, 1.0, 0.1612], ["Ga", 0.6667, 0.1667, 0.1612], ["Ga", 0.8333, 0.5, 0.1612], ["Ga", 0.0, 0.8333, 0.1612], ["Ga", 1.0, 0.3333, 0.1612], ["N", 0.0, 0.5, 0.1744], ["N", 0.1667, 0.8333, 0.1744], ["N", 0.0, 0.0, 0.1744], ["N", 0.1667, 0.3333, 0.1744], ["N", 0.3333, 0.6667, 0.1744], ["N", 0.3333, 0.1667, 0.1744], ["N", 0.5, 0.5, 0.1744], ["N", 0.6667, 0.8333, 0.1744], ["N", 0.5, 0.0, 0.1744], ["N", 0.6667, 0.3333, 0.1744], ["N", 0.8333, 0.6667, 0.1744], ["N", 0.8333, 0.1667, 0.1744], ["Ga", 0.0, 0.5, 0.2149], ["Ga", 0.1667, 0.8333, 0.2149], ["Ga", 0.0, 0.0, 0.2149], ["Ga", 0.1667, 0.3333, 0.2149], ["Ga", 0.3333, 0.6667, 0.2149], ["Ga", 0.3333, 0.1667, 0.2149], ["Ga", 0.5, 0.5, 0.2149], ["Ga", 0.6667, 0.8333, 0.2149], ["Ga", 0.5, 0.0, 0.2149], ["Ga", 0.6667, 0.3333, 0.2149], ["Ga", 0.8333, 0.6667, 0.2149], ["Ga", 0.8333, 0.1667, 0.2149], ["N", 0.1667, 0.6667, 0.2281], ["N", 0.3333, 1.0, 0.2281], ["N", 0.1667, 0.1667, 0.2281], ["N", 0.3333, 0.5, 0.2281], ["N", 0.5, 0.8333, 0.2281], ["N", 0.5, 0.3333, 0.2281], ["N", 0.6667, 0.6667, 0.2281], ["N", 0.8333, 1.0, 0.2281], ["N", 0.6667, 0.1667, 0.2281], ["N", 0.8333, 0.5, 0.2281], ["N", 0.0, 0.8333, 0.2281], ["N", 1.0, 0.3333, 0.2281], ["H", 0.3333, 1.0, 0.2492], ["H", 0.1667, 0.1667, 0.2492], ["H", 0.3333, 0.5, 0.2492], ["H", 0.5, 0.8333, 0.2492], ["H", 0.6667, 0.6667, 0.2492], ["H", 0.6667, 0.1667, 0.2492], ["H", 0.8333, 0.5, 0.2492], ["H", 0.0, 0.8333, 0.2492], ["H", 1.0, 0.3333, 0.2492], ["O", 0.271, 0.7526, 0.7793], ["Hf", 0.9738, 0.8403, 0.9374], ["Sr", 0.0611, 0.1752, 0.933], ["O", 0.2018, 0.0527, 0.6887], ["Hf", 0.3146, 0.0232, 0.9398], ["O", 0.1573, 0.5513, 0.9086], ["O", 0.5028, 0.5053, 0.9636], ["Hf", 0.4843, 0.5, 0.8841], ["O", 0.3609, 0.6928, 0.6184], ["O", 0.8268, 0.6391, 0.6176], ["O", 0.9871, 0.4836, 0.7908], ["O", 0.4534, 0.4742, 0.7241], ["Hf", 0.497, 0.5801, 0.8204], ["N", 0.3211, 0.6611, 0.9609], ["Sr", 0.212, 0.1263, 0.8699], ["N", 0.0529, 0.4281, 0.6826], ["O", 0.6701, 0.7567, 0.7593], ["Hf", 0.477, 0.2316, 0.8265], ["Sr", 0.8329, 0.2038, 0.8729], ["O", 0.9865, 0.1432, 0.6667], ["O", 0.7737, 0.3093, 0.9111], ["N", 0.8369, 0.8413, 0.9083], ["Hf", 0.9089, 0.3375, 0.7549], ["Hf", 0.4722, 0.7648, 0.7715], ["O", 0.5359, 0.7789, 0.8126], ["N", 0.8086, 0.4436, 0.7395], ["Sr", 0.3157, 0.9779, 0.6501], ["Hf", 0.0488, 0.2653, 0.701], ["O", 0.4929, 0.9421, 0.671], ["O", 0.1421, 0.8043, 0.6181], ["N", 0.6727, 0.3217, 0.9602], ["Hf", 0.4313, 0.9399, 0.8844], ["Sr", 0.6608, 0.0708, 0.8055], ["O", 0.9875, 0.5205, 0.96], ["O", 0.159, 0.8385, 0.9612], ["O", 0.9308, 0.7017, 0.7821], ["Hf", 0.1058, 0.6679, 0.8797], ["O", 0.7256, 0.6419, 0.7127], ["O", 0.6049, 0.9671, 0.7614], ["N", 0.8321, 0.4992, 0.6747], ["O", 0.9947, 0.4969, 0.6206], ["Hf", 0.6088, 0.2967, 0.8848], ["N", 0.3515, 0.5082, 0.8522], ["N", 0.626, 0.9907, 0.9019], ["O", 0.454, 0.3164, 0.8668], ["N", 0.4016, 0.6906, 0.7324], ["O", 0.5045, 0.6841, 0.6706], ["Hf", 0.3302, 0.2627, 0.7061], ["Hf", 0.7995, 0.4857, 0.9376], ["O", 0.8836, 0.1548, 0.7782], ["Hf", 0.0335, 0.8732, 0.6974], ["O", 0.5428, 0.189, 0.792], ["N", 0.5137, 0.2541, 0.7104], ["Hf", 0.1839, 0.4254, 0.8794], ["Hf", 0.559, 0.6961, 0.7111], ["Sr", 0.829, 0.5194, 0.821], ["O", 0.9768, 0.6717, 0.9131], ["O", 0.653, 0.6445, 0.856], ["Sr", 0.2556, 0.5286, 0.6545], ["Hf", 0.1892, 0.2043, 0.6408], ["O", 0.3107, 0.1589, 0.9633], ["Hf", 0.9879, 0.6543, 0.6406], ["Hf", 0.5192, 0.8414, 0.6403], ["N", 0.0997, 0.7453, 0.6769], ["Hf", 0.6596, 0.8418, 0.9218], ["N", 0.8643, 0.1917, 0.7227], ["Hf", 0.1698, 0.6683, 0.9422], ["Hf", 0.0755, 0.6518, 0.765], ["O", 0.4272, 0.0648, 0.8554], ["Hf", 0.8733, 0.9817, 0.6406], ["Sr", 0.6772, 0.6288, 0.653], ["O", 0.1873, 0.3569, 0.9631], ["O", 0.2723, 0.8358, 0.9123], ["Sr", 0.8444, 0.2917, 0.653], ["N", 0.684, 0.8291, 0.6224], ["N", 0.3685, 0.5324, 0.7845], ["O", 0.9663, 0.7004, 0.8579], ["O", 0.6613, 0.8506, 0.9611], ["N", 0.9479, 0.9352, 0.737], ["N", 0.6783, 0.4988, 0.9017], ["Hf", 0.6945, 0.4397, 0.7073], ["O", 0.8335, 0.1314, 0.6194], ["O", 0.4683, 0.1197, 0.9102], ["Sr", 0.536, 0.0288, 0.7158], ["O", 0.0528, 0.222, 0.8772], ["O", 0.5018, 0.9888, 0.6177], ["O", 0.0259, 0.732, 0.7301], ["O", 0.9836, 0.9787, 0.9637], ["O", 0.1474, 0.0016, 0.9165], ["O", 0.3407, 0.1842, 0.6208], ["Sr", 0.2208, 0.6023, 0.82], ["Hf", 0.0108, 0.5639, 0.7013], ["N", 0.2709, 0.3308, 0.674], ["N", 0.1873, 0.2674, 0.7344], ["O", 0.5705, 0.4457, 0.8117], ["O", 0.2884, 0.771, 0.8609], ["O", 0.8377, 0.6624, 0.9607], ["N", 0.6918, 0.2924, 0.849], ["O", 0.0544, 0.4915, 0.8589], ["O", 0.2783, 0.1705, 0.8175], ["O", 0.8232, 0.1557, 0.9595], ["O", 0.1917, 0.35, 0.6176], ["Hf", 0.8099, 0.6836, 0.8821], ["O", 0.5073, 0.6558, 0.9118], ["Hf", 0.7985, 0.0041, 0.7427], ["Hf", 0.2866, 0.4845, 0.7453], ["Hf", 0.8382, 0.7366, 0.7494], ["N", 0.0359, 0.0217, 0.6189], ["O", 0.6812, 0.9029, 0.7102], ["Sr", 0.111, 0.1293, 0.7785], ["Sr", 0.5388, 0.3667, 0.7638], ["Hf", 0.3571, 0.5086, 0.9433], ["N", 0.0934, 0.4971, 0.7401], ["Hf", 0.6638, 0.1505, 0.9405], ["N", 0.3032, 0.3868, 0.9068], ["O", 0.4811, 0.0147, 0.9612], ["O", 0.8942, 0.8413, 0.6677]]}, "definitions": "The barrier for holes is the channel's valence edge less the insulator's, and that for electrons is the insulator's conduction edge less the channel's. By our own rule, the glass's valence edge passes over one filled level for every 20 anions, which in oxides usually puts it 0.2 to 0.7 eV under the highest, and with nitrogen can put it further. Its conduction edge passes over up to as many empty levels that are spread over fewer than ten atoms.", "run_times": ["r²SCAN and HSE06 on the channel's crystal (4 atoms): 11 s on 16 vCPUs (Intel Xeon).", "melt, quench and vibrations of the glass with PET-MAD, 6 runs (99 atoms): 633 to 1,628 s each on 4 vCPUs (AMD EPYC, Intel Xeon).", "r²SCAN relaxation of the glass in the DFT code, 6 runs (99 atoms): 252 to 571 s each on 16 vCPUs (Intel Xeon).", "levels of the glass in the DFT code, once with HSE06 and twice with dielectric-dependent PBE0, 6 runs (99 atoms): 800 to 1,305 s each on 16 vCPUs (Intel Xeon).", "melt and quench of the insulator on the channel with PET-MAD, 10 runs (285 atoms): 949 to 1,520 s each on 16 vCPUs (AMD EPYC).", "r²SCAN relaxation of the stack in the DFT code, 10 runs (375 atoms): 633 to 1,257 s each on 16 vCPUs (Intel Xeon)."]}